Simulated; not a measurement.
{"formula": "NiWO4", "space_group": "P2/c", "property": "the electronic and static permittivities, Born charges and optical vibrations at Γ", "method": {"name": "the dielectric response, starting from the crystal as relaxed in r²SCAN+U (U = 2.4 eV on Ni and 3 eV on W)", "program": "our DFT code", "run_in": "PBEsol+U", "as_run": ["Perturbation theory here doesn't take r²SCAN+U with spin, so the crystal was relaxed again in PBEsol+U, with a U of 6.2 eV on Ni and 6.2 eV on W. Its cell is then the same size, and its gap on the k-mesh is 3.08 eV."], "by_quantity": ["birefringence: PBEsol+U, of the electrons alone, at long wavelengths, on the crystal relaxed again in that, with a U of 6.2 eV on Ni and 6.2 eV on W; in size", "electronic permittivity, static permittivity: PBEsol+U, on the crystal relaxed again in that, with a U of 6.2 eV on Ni and 6.2 eV on W", "refractive index: PBEsol+U, of the electrons alone, at long wavelengths, on the crystal relaxed again in that, with a U of 6.2 eV on Ni and 6.2 eV on W"], "in_general": "Perturbation theory gives the electronic permittivity and Born charges, without dispersion corrections. Where it can't take the ground state's functional, the crystal is relaxed in another. Harmonic vibrations give the ions' part. Against measurements, r²SCAN's electronic permittivity was typically 5% off (HSE06's 2%), at worst 31% high or 66% low, and the top frequency 3%. Across 120 crystals, r²SCAN's static permittivity was typically 4% off below 20, and 21% above. Our DFT code gives the electrons' response and force constants. A repeat uses VASP. Our own scripts take slopes where VASP gives only forces or Berry phases, impose symmetry and sum rules, find the modes, and apply Gonze and Lee's formulas.", "caveats": ["In our tests on other crystals, without a U, PBEsol's electronic permittivity was typically 10% above measurement, and more at narrow gaps."]}, "notes": ["Our DFT code calculated the response to a field and the vibrations at Γ by perturbation theory in PBEsol+U, for the relaxed crystal, in its magnetic order."], "values": {"electronic_permittivity": 5.44, "static_permittivity": 15.3, "refractive_index": 2.333, "birefringence": 0.145, "lowest_optical_vibration_at_Γ_in_cm⁻¹": 101, "highest_vibration_at_Γ_without_the_longitudinal_shift_in_cm⁻¹": 880, "highest_vibration_at_Γ_with_the_longitudinal_shift_in_cm⁻¹": 885}, "structure": {"cell": {"a": 4.611, "b": 5.674, "c": 4.918, "beta": 89.97}, "sites": [["Ni", "2e", 0, 0.1581, 0.25], ["W", "2f", 0.5, 0.6799, 0.25], ["O", "4g", 0.2421, 0.1227, 0.5967], ["O", "4g", 0.2809, 0.392, 0.068]], "relaxed_in": "r²SCAN+U (U = 2.4 eV on Ni and 3 eV on W)", "starting_structure": "a measured one from the Crystallography Open Database"}, "notes_on_the_results": {"notes": ["Perturbation theory here doesn't take r²SCAN+U with spin, so the crystal was relaxed again in PBEsol+U, with a U of 6.2 eV on Ni and 6.2 eV on W. Its cell is then the same size, and its gap on the k-mesh is 3.08 eV. In our tests on other crystals, without a U, PBEsol's electronic permittivity was typically 10% above measurement, and more at narrow gaps.", "Electronic permittivity ε∞, with the ions held: 5.21 along b, and from 5.22 to 5.89 in the plane of a and c, with a mean of 5.44. Well below the gap and above the vibrations, the mean gives a refractive index of 2.333, and the birefringence is 0.145.", "Born charges in e, as means over directions: Ni +2.64 (principal values +2.34, +2.51 and +3.08), W +6.54 (principal values +5.38, +6.27 and +7.97), O1 −2.21 (principal values −4.24, −1.46 and −0.93), O2 −2.38 (principal values −3.81, −2.36 and −0.98).", "Static permittivity, with the ions free and the cell held: 12.7 along b, and from 12.4 to 20.8 in the plane of a and c, with a mean of 15.3. Of the 9.83 that the ions add to the mean, 1.66 comes from the vibration at 261 cm⁻¹ (kinetic energy 57% O, 30% Ni and 12% W), 1.46 from that at 311 cm⁻¹ (68% O and 30% Ni) and 1.20 from that at 542 cm⁻¹ (89% O and 11% W). The lowest vibration that adds 0.1 or more is at 180 cm⁻¹ (50% Ni, 27% O and 23% W), and adds 0.25. The polar vibrations' mean frequency, weighted by what each adds and taken over inverse squares, is 303 cm⁻¹.", "Optical vibrations at Γ, without the longitudinal shift, run from 101 to 880 cm⁻¹, and number 33. The lowest one's kinetic energy is 88% W, and the highest one's 97% O. With the field that a long polar wave brings, the highest frequency in any direction is 885 cm⁻¹."]}, "run_times": {"this_calculation": ["Our DFT code, PBEsol+U single point (24 atoms, 36 k-points, spin-polarised): 15 s on 4 vCPUs (Intel Xeon).", "Our DFT code, PBEsol+U single point (24 atoms, 150 k-points, spin-polarised): 20 s on 16 vCPUs (Intel Xeon).", "Our DFT code, PBEsol+U relaxation (24 atoms, 36 k-points, spin-polarised, 6 steps): 61 s on 16 vCPUs (Intel Xeon).", "Our DFT code, PBEsol+U single point with band energies, 2 runs (24 atoms, 150 k-points, spin-polarised): 34 s (bands at 93 k-points) and 53 s (bands at 55 k-points) on 16 vCPUs (Intel Xeon).", "Our DFT code, PBEsol+U DFPT Γ-point phonons, permittivity and Born charges with their ground state (24 atoms, 36 k-points, 144-point k-mesh for the field's response in a reduced basis, spin-polarised): 35 min on 16 vCPUs (AMD EPYC).", "Together these used 10 vCPU-hours."]}}